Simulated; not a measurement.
{"formula": "BeSiP2", "space_group": "I-42d", "property": "electronic permittivity and Born charges", "method": {"name": "HSE06 perturbation theory, with the ions held, on the structure from r²SCAN", "program": "dft", "known_error": "In our tests of HSE06 on 19 crystals without moments, the electronic permittivity was typically 2% from the measured one, and at worst 35% too low."}, "notes": ["The indices and the reflectance, at normal incidence, hold well below the gap and above the vibrations, and the polarisability is by Clausius and Mossotti's relation. A single permittivity is a mean over directions, and the single index and the reflectance follow from the mean electronic permittivity. The principal indices are listed lowest first, and the birefringence is their spread.", "Tensors have x along a and y in the plane of a and b, and a Born tensor is that of the atom at its site's listed position, with a row for each direction of the field.", "The structure's stability wasn't tested in HSE06.", "The remaining notes are on the crystal's structure and ground state.", "The gap in r²SCAN is typically 20 to 30% too narrow, by our tests."], "caution": "Some of these results are doubtful; see the notes after them.", "values": {"electronic_permittivity": 8.32, "refractive_index": 2.88, "principal_refractive_indices": [2.88, 2.88, 2.894], "birefringence": 0.013, "reflectance_below_the_gap": 0.235, "electronic_polarisability_Å3_per_formula_unit": 11.3, "electronic_permittivity_tensor": [[8.3, 0, 0], [0, 8.3, 0], [0, 0, 8.37]], "born_charges_e": [{"site": "Be", "mean": 1.08, "tensor": [[1.11, 0.17, 0], [-0.17, 1.11, 0], [0, 0, 1.03]]}, {"site": "Si", "mean": 1.98, "tensor": [[1.92, -0.23, 0], [0.23, 1.92, 0], [0, 0, 2.12]]}, {"site": "P", "mean": -1.53, "tensor": [[-1.44, 0, 0], [0, -1.59, -0.05], [0, -0.15, -1.57]]}]}, "structure": {"cell": {"a": 5.116, "c": 10.201}, "sites": [["Be", "4a", 0, 0, 0], ["Si", "4b", 0, 0, 0.5], ["P", "8d", 0.2366, 0.25, 0.125]], "relaxed_in": "r²SCAN", "starting_structure": "a calculated one from the Alexandria database"}, "ground_state": {"method": "r²SCAN", "program": "dft", "energy_above_hull_meV_per_atom": 0, "magnetic_order": "none"}, "notes_on_the_results": {"notes": ["Where the gap without exact exchange is narrow or closed, as it is here, HSE06's electronic permittivity can be far off."]}, "run_times": {"this_property": ["HSE06 single point (8 atoms, 75 k-points): 18 s on 16 vCPUs (Intel Xeon).", "HSE06 DFPT permittivity and Born charges with their ground state, 2 runs (8 atoms): 5.0 min (75 k-points) and 17 min (245 k-points) on 16 vCPUs (AMD EPYC).", "Together these used 6.1 vCPU-hours."]}}